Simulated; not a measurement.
{"formula": "PdCrF6", "space_group": "P-1", "property": "altermagnetism and spin splitting", "method": {"name": "r²SCAN+U (U = 1 eV on Cr)", "program": "dft", "known_error": "Its classing of a given order agreed with a second analysis for all 137 antiferromagnets in our tests, so it is as sure as the calculated order and structure."}, "notes": ["In the calculated order, spins are parallel out to 3.61 Å, and opposed in all of the Cr–Pd pairs at 3.73 Å and in none of the Cr–Cr pairs at 4.89 Å. The real crystal's pattern can be another.", "The remaining notes are on the crystal's structure and ground state.", "r²SCAN+U can choose the wrong magnetic order, or give one to a crystal that really has none."], "caution": "The crystal's structure or ground state is in some doubt; see the notes after the results.", "values": {"is_altermagnet": false, "largest_spin_moment_within_a_sphere_μB": 2.29}, "structure": {"cell": {"a": 4.885, "b": 4.906, "c": 5.301, "alpha": 63.32, "beta": 89.68, "gamma": 61.19}, "sites": [["Pd", "1a", 0, 0, 0], ["Cr", "1f", 0.5, 0, 0.5], ["F", "2i", 0.1105, 0.1503, 0.253], ["F", "2i", 0.2517, 0.1565, 0.7422], ["F", "2i", 0.4269, 0.4607, 0.2674]], "relaxed_in": "r²SCAN+U (U = 1 eV on Cr)", "starting_structure": "a calculated one, made by putting other elements into a structure from the Materials Project or the Crystallography Open Database and relaxing it with the learned potential PET-OMat"}, "ground_state": {"method": "r²SCAN+U", "program": "dft", "energy_above_hull_meV_per_atom": 42, "magnetic_order": "antiferromagnetic"}, "notes_on_the_results": {"notes": ["It isn't an altermagnet, since a translation takes one spin's atoms to the other's, which makes the two spins' bands the same at every k-point. None of the orders that were searched is one.", "The remaining notes are on the crystal's structure and ground state.", "The crystal has moments on Pd, which has no U, and in our tests on such compounds the gap in r²SCAN+U was typically a third of HSE06's."]}}